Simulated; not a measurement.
{"what": "The passage of one Au atom through graphene with a single C vacancy, at 2% biaxial tension.", "series": ["Metals through graphene with a single C vacancy, at 2% biaxial tension (the metal changes)", "Au through graphene with a single C vacancy, under biaxial tension (the strain changes)"], "method": "Plane-wave PAW DFT in our DFT code, with a smooth cutoff about 420 eV, Gaussian smearing of 0.05 eV, a dipole correction and a search for lower electronic states at each minimum and top. Structures, and every value that names no other method, are from r²SCAN+rVV10 on a shifted 2×2 k-mesh, at its own lattice constant. The values of HSE06+rVV10, rev-vdW-DF2, RPBE are single points at those structures, and not their own minima or saddles. HSE06's rVV10 has our DFT code's own fitted damping. RPBE has no dispersion. Each value under energies includes the change that r²SCAN+rVV10 gave on a shifted 4×4 k-mesh. The periodic cell is neutral, with one guest, and the sheet free-standing, with no substrate, metal film or field. Energies are static, with no zero-point or thermal terms, and with collinear spin and no spin–orbit coupling.", "search": "The learned potential PET-MAD-S 1.6 proposed the structures: it dropped the atom on up to ten spots of each face (or of one, where they're alike) and put it at 16 random places in the sheet, all within 2.3 Å of the defect's middle, and relaxed 8 ways through, of which 1 had its minima relaxed in DFT. The minima and tops given here were then relaxed in r²SCAN+rVV10, with every atom free and the cell fixed, the tops by a climbing elastic band. The atom was also dropped into the widest channel in r²SCAN+rVV10 itself. The path is the lowest over all those hops, which may be joined through copies by symmetry. Hops that looked far lower than the highest weren't climbed. No path was tried on which the atom stays behind in place of one of the sheet's, so a lower route may exist.", "lab_check": "The barriers are unchecked, as we found no measured one for a metal's passage through a known opening. Against related measurements, mostly on supported sheets or bulk crystals, r²SCAN+rVV10 missed two of our marks. Taking a top under the free atom's energy plus 0.3 eV as passable, it gave 4 of 5 reported outcomes (3 of them inferred with DFT's help), but not the only one that was blocked, Au at bilayer silica. For K on graphene it gave a binding 46% (0.46 eV) stronger, and a height just over 7% lower, than those on graphite, against marks of 25% and 7%. It met our marks on 6 bond lengths in graphene's holes (1.2% off on average; 4 are EXAFS fits of N-doped carbon powders) and on adatoms' sites and magnetism (5 of 6 right, but not Co's site).", "known_errors": "The search can miss a lower path or minimum. A second one, with other random starts and twice the effort, moved 5 of 58 random cases' barriers by over 0.1 eV: one down by 0.4 eV (53%), and four up by 8 to 14%. Another learned potential led DFT to a barrier over 0.1 eV lower in 2 of 27 (by 4 to 5%), and to such a deeper minimum in 1 of 28 (by 7% of its binding). Cells about twice as large moved 10 barriers by 0.05 eV on average (1.5% of their mean, but 45% of the smallest), and their binding energies by up to 7%, though the cases that depend most on the k-mesh weren't among them. In 4 cases VASP, on the same structures, differed by up to 0.02 eV in the barrier (at most 8%) and up to 0.13 eV in the binding energy (29% of that one).", "definitions": "A minimum counts if the guest has pulled none of the sheet's atoms from its place and lies within 3.1 Å of the defect's axis, or else only where no other was found. A landing is the lowest such one that an atom dropped from that side relaxed into, which can lie within the sheet, or at which the proposed paths stopped at over 0.5 Å from the middle on that side, if the way from there has the same top. A barrier is the path's top over that landing, so it leaves out the energy to get away again afterwards. The binding energy is the free atom's and the empty sheet's, less that of the deepest minimum that counts, which needn't lie on the path. A height is over the sheet's middle plane, as that lies about the atom. The solid metal is fcc Au.", "empty_sheet": {"cell": "C71", "unstrained_lattice_constant_A": 2.455, "faces_are_alike": true, "widest_straight_channel_radius_to_the_nuclei_A": 1.55, "buckling_A": 0.01, "cell_moment_muB": {"r²SCAN+rVV10": 2.0, "HSE06+rVV10": 2.0, "rev-vdW-DF2": 2.0, "RPBE": 2.0}, "work_function_of_the_upper_face_eV": 4.54, "about": "This is the lowest form that was found from starts near the plain cut. One whose atoms have hopped to other sites could be lower.", "largest_move_as_the_opening_relaxed_A": 0.15}, "free_atom_moment_muB": {"r²SCAN+rVV10": 1.0, "HSE06+rVV10": 1.0, "rev-vdW-DF2": 1.0, "RPBE": 1.0}, "outcome": "In r²SCAN+rVV10 the opening holds the atom 2.7 eV more tightly than the perfect sheet does, so getting away costs more than passing.", "energies": {"barrier_from_above_eV": {"r²SCAN+rVV10": 1.97, "HSE06+rVV10": 1.88, "rev-vdW-DF2": 2.08, "RPBE": 2.27}, "binding_energy_eV": {"r²SCAN+rVV10": 3.22, "HSE06+rVV10": 3.13, "rev-vdW-DF2": 3.12, "RPBE": 2.21}, "top_over_the_free_atom_eV": {"r²SCAN+rVV10": -1.25, "HSE06+rVV10": -1.25, "rev-vdW-DF2": -1.04, "RPBE": 0.06}, "deepest_minimum_over_the_solid_metal_eV": {"r²SCAN+rVV10": 0.59}, "top_over_the_solid_metal_eV": {"r²SCAN+rVV10": 2.56}, "deepest_minimum_over_an_adatom_on_the_perfect_sheet_eV": {"r²SCAN+rVV10": -2.68, "HSE06+rVV10": -2.79, "rev-vdW-DF2": -2.72, "RPBE": -2.41}, "top_over_an_adatom_on_the_perfect_sheet_eV": {"r²SCAN+rVV10": -0.71, "HSE06+rVV10": -0.91, "rev-vdW-DF2": -0.64, "RPBE": -0.14}}, "agreement": {"barrier_from_above": "The 4 functionals span 0.39 eV (20% of r²SCAN+rVV10's value), and agree on the sign.", "binding_energy": "The 4 functionals span 1.01 eV (31% of r²SCAN+rVV10's value), and agree on the sign.", "top_over_the_free_atom": "The 4 functionals span 1.31 eV (105% of r²SCAN+rVV10's value), and differ in sign."}, "rates": {"about": "log₁₀ of the passages a second of an atom at the upper landing, by Arrhenius's law with an assumed, and not calculated, attempt frequency of 10¹³ per second. It leaves out getting away on the far side, and the atom's leaving by easier ways.", "at_100_C": {"r²SCAN+rVV10": -13.6, "HSE06+rVV10": -12.4, "rev-vdW-DF2": -15.1, "RPBE": -17.7, "spread_in_decades": 5.3}, "at_400_C": {"r²SCAN+rVV10": -1.7, "HSE06+rVV10": -1.1, "rev-vdW-DF2": -2.6, "RPBE": -4.0, "spread_in_decades": 2.9}}, "landing_from_above": {"height_A": 1.37, "nearest_neighbours_A": {"C": [2.01, 2.07, 2.07]}, "guest_hirshfeld_moment_muB": 0.36, "guest_bader_charge_e": 0.29, "largest_move_of_a_sheet_atom_A": 0.32, "cell_moment_muB": {"r²SCAN+rVV10": 1.0, "HSE06+rVV10": 1.0, "rev-vdW-DF2": 1.0, "RPBE": 1.0}, "work_function_of_the_upper_face_eV": 4.21}, "top_of_the_path": {"height_A": 0.0, "nearest_neighbours_A": {"C": [1.87, 1.87, 1.88]}, "guest_hirshfeld_moment_muB": 0.14, "guest_bader_charge_e": 0.45, "largest_move_of_a_sheet_atom_A": 0.76, "cell_moment_muB": {"r²SCAN+rVV10": 1.0, "HSE06+rVV10": 1.0, "rev-vdW-DF2": 1.0, "RPBE": 1.0}, "work_function_of_the_upper_face_eV": 4.43, "energy_of_bending_the_sheet_alone_eV": 2.36}, "path": {"about": "From above to below, in r²SCAN+rVV10, without the finer mesh. Energies count from the landing from above, and the images' include the smearing's entropy.", "steps": [{"minimum_eV": 0.0, "height_A": 1.37, "nearest_neighbours_A": {"C": [2.01, 2.07, 2.07]}}, {"hop": "climbed", "top_eV": 1.98, "images_height_A": [1.37, 1.31, 0.84, 0.0, -1.16, -1.37], "images_eV": [0.0, 0.21, 1.02, 1.98, 0.47, 0.0], "images_cell_moment_muB": [1.0, 1.0, 1.0, 1.0, 1.0, 1.0]}, {"minimum_eV": 0.0, "height_A": -1.37, "nearest_neighbours_A": {"C": [2.01, 2.07, 2.07]}}], "crosses_this_far_from_the_axis_A": 0.2}, "structures": {"about": "Cartesian positions in Å, from r²SCAN+rVV10, of the guest and of 24 of the sheet's atoms about its way.", "cell": [[15.023, 0.0, 0.0], [-7.512, 13.01, 0.0], [0.0, 0.0, 14.0]], "empty": ["C 1.31 -0.76 0.00", "C -1.23 2.18 0.00", "C 0.05 1.59 0.00", "C -1.24 3.63 0.00", "C 1.23 -2.16 0.00", "C 2.50 -2.89 0.00", "C 2.49 0.01 0.00", "C 3.75 -0.72 0.00", "C 1.28 2.21 0.00", "C 2.52 1.47 0.00", "C 0.01 4.36 0.00", "C 1.27 3.66 0.00", "C 3.75 -2.16 0.00", "C 3.76 2.17 0.00", "C -3.77 -0.74 0.00", "C -3.77 -2.18 0.00", "C -2.53 -2.93 0.00", "C -2.50 -0.02 0.00", "C -1.35 -0.83 0.00", "C -3.74 2.16 0.00", "C -2.49 1.44 0.00", "C 0.00 -4.34 0.00", "C -1.28 -2.21 0.00", "C -0.01 -2.92 0.00"], "landing_from_above": ["Au -0.03 -0.02 1.53", "C 1.41 -0.85 0.29", "C -1.28 2.24 0.12", "C -0.03 1.64 0.29", "C -1.27 3.67 0.00", "C 1.30 -2.23 0.12", "C 2.54 -2.93 0.00", "C 2.54 -0.02 0.13", "C 3.79 -0.74 0.01", "C 1.26 2.21 0.13", "C 2.51 1.45 0.10", "C 0.00 4.36 -0.02", "C 1.26 3.65 0.01", "C 3.78 -2.19 -0.01", "C 3.75 2.16 0.02", "C -3.78 -0.72 0.03", "C -3.76 -2.17 0.01", "C -2.52 -2.91 0.03", "C -2.54 0.01 0.12", "C -1.39 -0.80 0.28", "C -3.77 2.18 0.01", "C -2.53 1.47 0.09", "C 0.00 -4.35 0.01", "C -1.26 -2.21 0.12", "C 0.01 -2.92 0.09"], "top_of_the_path": ["Au 0.00 -0.20 0.00", "C 1.61 -0.86 0.69", "C -1.29 2.23 -0.13", "C 0.00 1.68 0.00", "C -1.27 3.66 -0.07", "C 1.35 -2.22 0.30", "C 2.57 -2.94 0.15", "C 2.67 -0.02 0.41", "C 3.88 -0.74 0.20", "C 1.29 2.23 0.13", "C 2.55 1.45 0.26", "C 0.00 4.36 0.00", "C 1.27 3.66 0.07", "C 3.82 -2.19 0.15", "C 3.78 2.18 0.15", "C -3.88 -0.74 -0.20", "C -3.82 -2.19 -0.15", "C -2.57 -2.94 -0.14", "C -2.67 -0.02 -0.41", "C -1.61 -0.86 -0.68", "C -3.78 2.18 -0.15", "C -2.55 1.45 -0.26", "C 0.00 -4.32 0.00", "C -1.35 -2.22 -0.29", "C 0.00 -2.87 0.00"]}, "run_times": ["relaxation with r²SCAN+rVV10 in our DFT code (2 atoms): 4 s on 8 vCPUs (AMD EPYC).", "starting structures, relaxed by the learned potential PET-MAD-S 1.6 (71 atoms): 61 s on 4 vCPUs (AMD EPYC).", "r²SCAN+rVV10 relaxations in our DFT code, with searches for lower electronic states, 17 runs (71 to 72 atoms): 140 to 906 s each on 16 vCPUs (AMD EPYC, AMD EPYC 9755, Intel Xeon).", "a search for resting places and paths, by the learned potential PET-MAD-S 1.6 (72 atoms): 358 s on 8 vCPUs (Intel Xeon).", "r²SCAN+rVV10 climbing elastic band in our DFT code, with a search for lower electronic states at its top (72 atoms): 1,315 s on 16 vCPUs (Intel Xeon).", "single points in our DFT code, with searches for lower electronic states, by r²SCAN+rVV10, rev-vdW-DF2, RPBE, 4 runs (1 to 72 atoms): 47 to 814 s each on 16 vCPUs (AMD EPYC, AMD EPYC 9755, Intel Xeon).", "HSE06+rVV10 single point in our DFT code, started from r²SCAN+rVV10's, with searches for lower electronic states, 3 runs (71 to 72 atoms): 27 to 48 s each on one H100.", "single points in our DFT code, with searches for lower electronic states, by r²SCAN+rVV10 (71 atoms): 187 s on 16 vCPUs (Intel Xeon).", "HSE06+rVV10 single point in our DFT code, started from r²SCAN+rVV10's, with searches for lower electronic states (1 atoms): 10 s on one H200.", "r²SCAN+rVV10 relaxation of the solid metal in our DFT code (1 atoms): 17 s on 8 vCPUs (AMD EPYC)."]}